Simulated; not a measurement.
{"formula": "SiO2", "space_group": "C2/c", "property": "doping limits", "method": {"name": "r²SCAN supercells of the charged native defects, at one k-point, corrected for their size, and set against HSE06's band edges", "program": "VASP 6.6.1, with our DFT code for the band edges and the permittivity, and pydefect 0.10.1 for the correction", "known_error": "Where two crystals' limits differed by 0.75 eV or more, the one with the lower value had reached the higher measured carrier density in 26 of 26 p-type pairs, mostly against three oxides, and 36 of 47 n-type ones, and in wide gaps the limits can be too hopeful by 0.7 eV or more."}, "notes": ["A limit is the Fermi level at which the first of these native defects costs nothing, and says nothing of whether a dopant dissolves or is shallow.", "The remaining notes are on the crystal's structure and ground state.", "The measured crystal that matches it was made under high pressure, and may be only metastable at normal pressure.", "A real form can lie above another if it is made at high pressure or temperature. DFT can also misrank two forms, as r²SCAN puts rutile above anatase, and hcp Co above bcc.", "The gap in r²SCAN is typically 20 to 30% too narrow, by our tests."], "caution": "Some of these results are doubtful; see the notes after them.", "structure": {"cell": {"a": 7.148, "b": 12.396, "c": 7.134, "beta": 119.56}, "sites": [["Si", "8f", 0.1822, 0.1415, 0.0725], ["Si", "8f", 0.216, 0.4081, 0.4588], ["O", "4c", 0.25, 0.25, 0], ["O", "4e", 0, 0.3659, 0.25], ["O", "8f", 0.0759, 0.1261, 0.5606], ["O", "8f", 0.209, 0.4617, 0.977], ["O", "8f", 0.2343, 0.3536, 0.6721]], "relaxed_in": "r²SCAN", "starting_structure": "a measured one from the Crystallography Open Database"}, "values": {"host_band_gap_eV": 7.71, "p_type_limit_above_valence_band_eV": 0.93, "n_type_limit_below_conduction_band_eV": null, "growth_for_these_limits": "the best for each doping", "are_only_lower_bounds": true}, "ground_state": {"method": "r²SCAN", "program": "our DFT code", "energy_above_hull_meV_per_atom": 14, "magnetic_order": "none"}, "notes_on_the_results": {"notes": ["The limits are from vacancies of Si and O; interstitial Si and O; the antisites O on Si and Si on O. Of the sites of O, only three were calculated. Net charges are in brackets, with any spin. With its electrons paired, each is taken at its usual charges, or, if it has none, at growing charges of both signs, up to one that is too great for it, and beyond 4 only as far as its ions' full charges lead. Unpaired electrons are tried where one of those states has a level for them. A listed state needn't be the defect's stable one anywhere in the gap, and at a high charge may include carriers that the host traps beside it. The supercell has 96 atoms, and its images lie 11.3 Å apart. There, at one mean-value k-point, away from Γ, VASP relaxed 74 defect structures with PBEsol, and then, with r²SCAN, each defect's best at each charge that it held. A relaxation stops, often at its first step in the second functional, once it is predicted to gain under 4 meV more in the first or 8 meV in the second, and that gain is counted. One that runs out of steps may have up to 50 meV left. The size correction (after Kumagai and Oba) uses a static permittivity of 5.0 to 5.2 by axis.", "Aligned by the mean electrostatic potential, HSE06's valence-band top lies 0.88 eV below r²SCAN's, and its conduction-band bottom 0.29 eV above r²SCAN's, whose gap is 6.53 eV with the supercell's settings. The chemical potentials are bounded by the crystal's competing phases, calculated in our DFT code with r²SCAN at 0 K, and by O₂ at 1000 K and 1 bar, with free energies from CODATA and the NIST-JANAF tables. Any lower form of its own formula is ignored.", "p-type limit: 0.93 eV, counted from the valence-band top into the gap. With the Fermi level there, the O vacancy (2+) costs nothing. This is in the growth that favours p-type doping most, with chemical potentials, counted from the elements at 0 K, of −6.82 eV for Si and −1.10 eV for O, in equilibrium with O₂ gas at 1000 K and 1 bar.", "In that growth, with the Fermi level at the valence-band top, the formation energies, in the order in which the donors would pin it, are −1.86 eV for the O vacancy (2+), 1.86 eV for interstitial Si (4+), 4.37 eV for Si on O (6+), 3.46 eV for Si on O (4+), 4.39 eV for Si on O (5+, spin 1/2), 3.89 eV for interstitial Si (3+, spin 1/2), 6.09 eV for Si on O (3+, spin 1/2), 7.80 eV for Si on O (2+), 8.06 eV for O on Si (2+), 8.32 eV for O on Si (+, spin 1/2) and 11.08 eV for Si on O (+, spin 1/2). Where a defect costs more at a greater charge, by these energies it never takes that charge with the Fermi level in the gap. Around the O vacancy (2+), one Si atom nearby moves 1.2 Å away from the site, and then has 4 O at 1.58 to 1.81 Å, while one other Si atom moves 1.1 Å away from the site.", "n-type limit: not settled, since a calculation gave no energy for interstitial O (2−), the atoms didn't settle around O on Si (6−) and the whole cell rearranged around one form of the Si vacancy (4−), which might pin first. The structures that did settle put it at −0.65 eV or more, counted from the conduction-band bottom into the gap. Only with the Fermi level at that value would the Si vacancy (4−) cost nothing. This is with chemical potentials, counted from the elements at 0 K, of 0.00 eV for Si and −4.51 eV for O, in equilibrium with elemental Si.", "In that growth, with the Fermi level at the conduction-band bottom, the formation energies, in the order in which the acceptors would pin it, are 2.58 eV for the Si vacancy (4−), 1.31 eV for Si on O (2−), 2.86 eV for Si on O (3−, spin 1/2), 4.24 eV for Si on O (4−), 4.86 eV for the Si vacancy (3−, spin 1/2), 8.05 eV for O on Si (4−), 2.54 eV for Si on O (−, spin 1/2), 10.06 eV for O on Si (3−, spin 1/2), 12.23 eV for O on Si (2−) and 15.98 eV for O on Si (−, spin 1/2). Where a defect costs more at a greater charge, by these energies it never takes that charge with the Fermi level in the gap. Around the Si vacancy (4−), one O atom nearby moves 1.3 Å away from the site, and then has 1 Si at 1.52 Å, while 5 other O atoms move 0.8 to 1.1 Å.", "HSE06 often falls short in a gap this wide. DD-RSH-CAM, a hybrid whose exact exchange follows the crystal's screening in r²SCAN, puts the band edges 10.5 eV apart, by our DFT code and without spin–orbit coupling. In oxides that is often 0.5 eV or more too wide. With its edges in place of HSE06's, the same defects would give a p-type limit of 2.93 eV. That can't be trusted across so large a difference, but the limits from HSE06 are probably too hopeful.", "O on Si (4+) and O on Si (3+) are left out, since each doesn't hold that charge here, and takes electrons from the valence band or from distant atoms. Whether a defect holds a charge was tested only in PBEsol or r²SCAN, so a state that is left out might be held with the Fermi level between r²SCAN's band edge and HSE06's. One of the runs for Si on O (2−) gave no usable energy, so a cheaper form may have been missed.", "The remaining notes are on the crystal's structure and ground state.", "The crystal lies 14 meV per atom above another structure of this formula, a measured one (COD 9005017) in space group P3_221."]}, "run_times": {"this_property": ["Our DFT code, r²SCAN single point (24 atoms, 40 k-points): 9 s on 4 vCPUs (Intel Xeon Platinum 8488C).", "Our DFT code, HSE06 single point with band energies (24 atoms, 3×3×3 k-mesh, bands at 1 k-point): 50 s on 16 vCPUs (Intel Xeon).", "Our DFT code, r²SCAN single point with band energies (24 atoms, 4×4×4 k-mesh, bands at 4 k-points): 15 s on 4 vCPUs (Intel Xeon 6975P-C).", "Our DFT code, r²SCAN DFPT Γ-point phonons, permittivity and Born charges with their ground state (24 atoms, 40 k-points, further k-points of its own for the field's response): 2.4 min on 4 vCPUs (Intel Xeon 6975P-C).", "pydefect, finite-size charge corrections, 93 runs: 2 to 3 s each on 4 vCPUs, summing to 3.4 min.", "Our DFT code, r²SCAN DFPT permittivity and Born charges with their ground state (24 atoms, 40 k-points, further k-points of its own for the field's response): 45 s on 4 vCPUs (Intel Xeon Platinum 8259CL).", "Our DFT code, RPA@r²SCAN dielectric matrix at one q-point with its ground state (24 atoms, 3 k-points, 1,147 empty bands, 150 eV screening cutoff): 15 s on 16 vCPUs (AMD EPYC).", "Our DFT code, DD-RSH-CAM single point (24 atoms, 3×3×3 k-mesh): 59 s on 16 vCPUs (AMD EPYC).", "Our DFT code, DD-RSH-CAM's screened stand-in single point with band energies (24 atoms, 3×3×3 k-mesh, bands at 1 k-point): 90 s on 16 vCPUs (Intel Xeon).", "Its runs, timed or not, include those on the perfect crystal, and any on an element, but not those behind its hull of competing phases."]}}